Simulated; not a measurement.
{"formula": "Ba7Al(BO3)6", "space_group": "R-3", "property": "surface energy and work function", "of": {"face": "(3 -2 -1 2)", "termination": "2 O (out of 3 O), with O (out of 3 O) at 0.59 Å and B at 0.88 Å beneath it as cut"}, "method": {"name": "r²SCAN on a slab", "program": "dft", "known_error": "In our r²SCAN tests on four faces of Fe and Ni, work functions were 0.25 to 1.0 eV too low, and Fe's mean surface energy matched measurement; other magnets' are untested."}, "notes": ["The slab was started in the crystal's magnetic order, and no other was tried at the face.", "The surface stress is rough: in our test on one face of a metal, it went from 0.8 to 1.9 N/m with the mesh and the thickness.", "The cut isn't flat, but goes round some atoms.", "The cut breaks 16.3 Ba–O (2.62 to 3.08 Å) and 2.7 Al–O (1.94 Å) bonds per nm², for the two new faces together.", "The slab is bare and stoichiometric. A learned potential (PET-OMat) chose its cut and starting positions, from which r²SCAN relaxed it, with its middle held. A reconstruction may have been missed, and no other thickness was tried.", "The remaining notes are on the crystal's structure and ground state.", "Without a U, r²SCAN can turn an insulating oxide or halide with moments into a metal.", "r²SCAN can give a metal moments that are too large, or that the real one lacks, and can choose the wrong order."], "caution": "Some of these results are doubtful; see the notes after them.", "values": {"surface_energy_J_per_m2": 0.6, "work_function_eV": null, "tensile_surface_stress_averaged_over_directions_N_per_m": 0.4, "outer_atoms_move_out_from_slab_middle_A": {"O": -0.33}}, "structure": {"cell": {"a": 13.037, "c": 9.512}, "sites": [["Ba", "3a", 0, 0, 0], ["Ba", "18f", 0.0424, 0.4725, 0.2984], ["Al", "3b", 0, 0, 0.5], ["B", "18f", 0.0587, 0.1884, 0.2575], ["O", "18f", 0.0087, 0.2535, 0.2116], ["O", "18f", 0.0351, 0.1396, 0.3917], ["O", "18f", 0.0382, 0.8637, 0.1727]], "relaxed_in": "r²SCAN", "starting_structure": "a guess, made by putting other elements into another crystal's structure, and relaxing or resizing it with learned potentials", "slab": {"atoms": 128, "thickness_A": 12.7, "surface_cell": {"a": 9.84, "b": 15.38, "gamma": 104.0}}}, "ground_state": {"method": "r²SCAN", "program": "dft", "energy_above_hull_meV_per_atom": 11, "magnetic_order": "ferromagnetic", "kind_of_order_is_decided_in_this_method": false}, "notes_on_the_results": {"notes": ["The crystal has next to no gap, but the slab has one of 0.55 eV, and its Fermi level is taken at the middle of that. So its levels are unreliable, and aren't given as values.", "By its gap, even the slab's middle seems to have lost the crystal's carriers. So the surface energy and stress may depend on the slab's thickness, and needn't be a thick crystal's.", "The remaining notes are on the crystal's structure and ground state.", "The magnetic order is undecided, since the lowest states are too close to rank with confidence.", "The ground state's Fermi level lies less than 0.1 eV below a gap of about 5.1 eV, with 1 hole between them for every 32 atoms. A functional without exact exchange, or a high symmetry, can spread out a carrier that the real crystal traps."]}, "run_times": {"this_property": ["The learned potential PET-OMat, first guess at the structure, which DFT may not use (32 atoms): 13 s on 4 vCPUs (AMD EPYC).", "The learned potential PET-OMat, screening and relaxations of candidate slabs, 4 runs: from 2.0 min (at most 96 atoms, 1 face) to 13 min (at most 200 atoms, 8 faces) on 16 vCPUs (AMD EPYC), summing to 30 min.", "r²SCAN relaxation in a fixed cell, 5 runs (spin-polarised, cell with vacuum): from 3.0 min (64 atoms, 20 k-points, 7 steps) to 12 min (128 atoms, 12 k-points, 14 steps) on 16 vCPUs (AMD EPYC), summing to 28 min.", "r²SCAN single point, 8 runs (spin-polarised): from 2.5 min (64 atoms, 42 k-points, cell with vacuum) to 7.0 min (128 atoms, 24 k-points, cell with vacuum) on 16 vCPUs, summing to 31 min.", "r²SCAN single point with band energies, 3 runs (spin-polarised, cell with vacuum): from 4.0 min (64 atoms, 42 k-points, bands at 17 k-points) to 10 min (128 atoms, 24 k-points, bands at 14 k-points) on 16 vCPUs (AMD EPYC), summing to 18 min.", "Together these used 29 vCPU-hours.", "These runs were for 5 cuts of its faces together."]}}